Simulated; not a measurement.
{"material": "amorphous Sb₃₁Se₃₅Te₃₄", "nominal_atomic_percent": {"Sb": 31.0, "Se": 35.0, "Te": 34.0}, "how_its_cells_were_made": "A learned potential (a NEP) cooled 6 melts of about 100 atoms (starting temperature 1200 K) at 0.7 to 6.3 K/ps, under 0.3 GPa, and another, PET-MAD, annealed them. VASP, in r²SCAN+rVV10 without spin, then relaxed each glass's atoms and volume at 0 K. The melts were cooled under a load, which was chosen to bring six trial glasses near their measured densities. So fast a quench leaves more disorder than a real glass has, and the composition may really crystallise or unmix.", "cell": "Number 2 of 5. One cell's values scatter about the glass's.", "atoms_in_the_cell": {"Sb": 30, "Se": 34, "Te": 33}, "structure": {"method": "A learned potential's quench, last relaxed in r²SCAN+rVV10 by our DFT code.", "cubic_cell_side_angstrom": 14.669, "positions_angstrom": {"Sb": [[8.87, 2.8, 5.74], [5.52, 6.8, 8.85], [10.47, 9.54, 2.46], [14.54, 12.65, 8.65], [14.23, 6.42, 0.34], [0.46, 6.13, 5.98], [2.84, 10.43, 1.96], [7.74, 14.63, 14.41], [3.74, 1.8, 3.04], [5.35, 4.97, 12.45], [3.31, 9.0, 5.83], [1.96, 13.39, 13.49], [2.81, 3.86, 14.41], [0.73, 2.17, 10.15], [14.15, 2.26, 0.24], [4.63, 13.1, 7.07], [11.82, 3.54, 11.85], [5.58, 5.36, 1.81], [12.7, 11.32, 11.75], [8.02, 6.71, 4.43], [7.63, 8.62, 0.61], [13.9, 10.15, 0.77], [10.27, 1.82, 2.37], [4.99, 3.02, 9.0], [14.18, 11.19, 4.56], [5.67, 11.61, 13.47], [12.6, 3.11, 7.15], [8.59, 4.64, 10.25], [11.42, 4.88, 3.1], [0.14, 0.54, 3.77]], "Se": [[6.63, 4.69, 7.73], [6.32, 11.02, 7.33], [3.46, 6.25, 0.6], [6.04, 7.84, 3.07], [10.44, 4.94, 5.69], [1.07, 3.77, 1.74], [5.34, 9.18, 14.21], [14.09, 0.56, 11.92], [12.32, 4.66, 0.3], [0.49, 11.27, 10.79], [2.27, 7.32, 7.48], [10.76, 1.13, 4.98], [8.15, 10.95, 1.85], [13.19, 12.28, 14.08], [7.84, 2.82, 3.36], [7.17, 5.49, 14.41], [13.45, 13.63, 5.34], [6.74, 6.83, 11.19], [6.66, 2.93, 11.42], [14.22, 1.2, 8.1], [0.95, 12.2, 2.56], [1.68, 0.7, 0.47], [9.99, 5.22, 12.43], [11.11, 1.49, 13.42], [12.71, 8.31, 13.93], [1.64, 9.58, 14.51], [3.55, 4.94, 10.03], [13.02, 7.74, 5.93], [9.25, 6.14, 2.24], [3.9, 12.77, 0.49], [11.87, 11.6, 3.03], [8.99, 2.28, 14.19], [4.94, 2.66, 0.84], [12.9, 0.62, 1.82]], "Te": [[12.38, 11.02, 7.64], [1.89, 11.39, 6.63], [6.39, 0.72, 6.82], [9.33, 13.47, 12.26], [9.51, 13.8, 1.79], [2.81, 0.27, 9.6], [2.51, 0.56, 5.95], [6.12, 0.31, 3.49], [13.62, 8.71, 8.57], [3.98, 0.21, 12.09], [7.98, 8.39, 8.19], [8.22, 11.07, 11.41], [2.84, 3.21, 6.71], [10.2, 6.7, 8.48], [0.69, 5.58, 12.45], [14.04, 3.19, 4.59], [4.64, 12.67, 4.2], [9.48, 9.27, 13.04], [12.43, 13.93, 10.46], [10.43, 2.45, 9.61], [11.74, 7.88, 10.47], [4.01, 11.21, 11.18], [4.47, 4.11, 4.59], [9.54, 9.09, 5.15], [12.93, 7.3, 3.27], [9.14, 13.33, 5.38], [9.5, 13.06, 8.04], [0.79, 8.14, 11.42], [3.57, 8.48, 11.16], [14.18, 5.06, 8.5], [7.12, 10.94, 4.83], [1.73, 8.25, 3.66], [7.39, 14.6, 9.25]]}}, "density": {"method": "The volume that VASP's r²SCAN+rVV10 gave after the learned potential's quench.", "known_error": "It was about 4% under the measured density in 32 chalcogenide glasses and films.", "g_per_cm3": 5.55}, "thermal_conductivity": {"method": "Calculated by the harmonic theory of Allen and Feldman, in r²SCAN+rVV10 without spin, by our plane-wave PAW DFT code. That relaxed the cell's atoms again at its volume, to 0.003 eV/Å, and found its force constants by perturbation theory, at 300 eV and Γ. They were interpolated to 4×4×4 wavevectors, with the long-ranged forces of the Born charges. A mode's diffusivity sums its couplings to the others by the heat flux, and we gave that sum's delta function a Gaussian's standard deviation of 0.31 meV, which is four spacings of the lower half of the modes. The modes have Bose–Einstein statistics, and the structure is frozen at every temperature. Anharmonicity, the long free paths of sound waves, any electrons' heat and a film's interfaces are left out.", "known_error": "It usually reads low, and it failed its check on changes. For about 35 chalcogenide glasses and films at room temperature, it gave a median of about 0.75 of the measured value, and 0.6 to 1.15 for eight in ten. Most bulk selenides read about 0.7, as did Ge₂Sb₂Te₅, the best-measured film, while one laboratory's films and two Te-rich glasses mostly read high. It followed the changes among bulk Ge–Ga–Se glasses, but among like tellurides it did worse than assuming none. Other temperatures are unchecked, and many such glasses soften or crystallise below 600 K.", "at_300_k_w_per_m_k": 0.171, "along_x_y_and_z_at_300_k_w_per_m_k": [0.163, 0.169, 0.18], "by_temperature_w_per_m_k": {"100 K": 0.157, "150 K": 0.165, "200 K": 0.168, "250 K": 0.17, "300 K": 0.171, "400 K": 0.172, "500 K": 0.172, "600 K": 0.172}}, "notes_on_the_results": {"remarks": ["1 of the 6 melts showed Bragg peaks at first, and ended amorphous only when cooled again, faster.", "One melt gave no relaxation. The relaxation stalled."]}, "run_times": ["r²SCAN+rVV10 relaxation, perturbation theory with a field and Allen–Feldman sums in our DFT code (97 atoms): 1,137 s on 16 vCPUs (AMD EPYC)."]}